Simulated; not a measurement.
{"formula": "Y5Sc", "space_group": "P-62m", "property": "electric field gradients and quadrupole couplings", "method": {"name": "r²SCAN", "program": "dft", "known_error": "In our tests on 74 crystals, none a known magnet or with a U, 83 quadrupole couplings lay typically 10% from the measured ones, but small ones can be far off, and in four salts with nearly degenerate d orbitals Fe's Mössbauer splittings were mostly 1.6 to 3 times too large."}, "notes": ["The gradients are for atoms at rest. Vzz is the tensor's principal value of largest size. A coupling is the size of eQVzz/h, for the isotope's tabulated quadrupole moment Q (Stone, IAEA, INDC(NDS)-0833, 2021). A site's number counts its element's sites in the structure's order.", "The gradients are those of the magnetic state, whose order, uneven filling of the orbitals or slight distortion can give a site a gradient or an asymmetry that the structure's symmetry forbids. Where it makes a site's atoms differ, the largest is given. An NQR line leaves out the hyperfine field of that order, which would split it.", "The remaining notes are on the crystal's structure and ground state.", "r²SCAN can give a metal moments that are too large, or that the real one lacks, and can choose the wrong order."], "caution": "Some of these results are doubtful; see the notes after them.", "structure": {"cell": {"a": 6.211, "c": 5.779}, "sites": [["Y", "2c", "1/3", "2/3", 0], ["Y", "3g", 0.3235, 0, 0.5], ["Sc", "1a", 0, 0, 0]], "relaxed_in": "r²SCAN", "starting_structure": "a calculated one from the Open Quantum Materials Database"}, "values": {"sites": {"Y1": {"Vzz_1e21_V_per_m2": 1.42, "asymmetry": 0.0}, "Y2": {"Vzz_1e21_V_per_m2": 0.37, "asymmetry": 0.78}, "Sc": {"Vzz_1e21_V_per_m2": -0.36, "asymmetry": 0.0, "Vzz_axis": "along c", "isotope": "45Sc", "quadrupole_coupling_size_MHz": 1.89, "highest_NQR_line_MHz": 0.405}}}, "ground_state": {"method": "r²SCAN", "program": "dft", "energy_above_hull_meV_per_atom": 20, "magnetic_order": "ferromagnetic"}, "notes_on_the_results": {"notes": ["At Y1 and Y2, a coarser mesh of k-points may change the gradient by up to a quarter, or by 0.04 × 10²¹ V/m² where it is small."]}, "run_times": {"this_property": ["r²SCAN single point with electric field gradients, 2 runs (6 atoms, spin-polarised): 34 s (1,100 k-points) and 65 s (2,366 k-points) on 16 vCPUs (AMD EPYC)."]}}